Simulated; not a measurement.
{"formula": "SnGeO4", "space_group": "I4_1md", "property": "elastic stiffness", "method": {"name": "r²SCAN, from the stresses under strains of about 1% with the atoms relaxed, at 0 K", "program": "dft", "known_error": "In our tests of r²SCAN on semiconductors and insulators without moments, the bulk modulus was typically 6% from the measured one (167 crystals), and the shear modulus 4%, mostly too high (57)."}, "notes": ["The constants are the independent ones, in Voigt's notation, with x along a and y in the plane of a and b.", "The first three moduli are a polycrystal's, as Hill's means of Reuss's and Voigt's bounds, and they give the sound speeds and the Debye temperature. The hydrostatic bulk modulus is a single crystal's, in the limit of zero pressure. The minimum conductivity is Cahill's estimate of what vibrations alone would carry in the same solid fully disordered, at high temperature, and isn't the crystal's.", "An elastically stable crystal can still have unstable vibrations.", "The values leave out spin–orbit coupling.", "The remaining notes are on the crystal's structure and ground state.", "The gap of an oxide of Zn, Cd, In or tetravalent Sn in r²SCAN is often half the real one."], "caution": "Some of these results are doubtful; see the notes after them.", "values": {"bulk_modulus_GPa": 218, "shear_modulus_GPa": 107, "young_modulus_GPa": 277, "poisson_ratio": 0.29, "elastically_stable": true, "elastic_constants_GPa": {"C11": 433, "C12": 5.6, "C13": 159, "C33": 512, "C44": 116, "C66": 38.7}, "density_g_per_cm3": 6.6, "hydrostatic_bulk_modulus_GPa": 211, "bulk_modulus_bounds_GPa": [211, 225], "shear_modulus_bounds_GPa": [90.1, 125], "universal_anisotropy_index": 2.0, "bulk_over_shear_modulus": 2.03, "young_moduli_along_x_y_z_GPa": [379, 379, 397], "linear_compressibilities_along_x_y_z_per_TPa": [2.03, 2.03, 0.69], "longitudinal_sound_speed_km_per_s": 7.4, "transverse_sound_speed_km_per_s": 4.03, "mean_sound_speed_km_per_s": 4.5, "debye_temperature_K": 608, "minimum_lattice_thermal_conductivity_W_per_m_K": 1.8}, "structure": {"cell": {"a": 6.506, "c": 6.074}, "sites": [["Sn", "4a", 0, 0, 0], ["Ge", "4a", 0, 0, 0.497], ["O", "8b", 0, 0.1902, 0.2671], ["O", "8b", 0, 0.1944, 0.7327]], "relaxed_in": "r²SCAN", "starting_structure": "a calculated one from the Alexandria database"}, "ground_state": {"method": "r²SCAN", "program": "dft", "energy_above_hull_meV_per_atom": 50, "magnetic_order": "none"}, "notes_on_the_results": {"notes": ["The crystal is so anisotropic that its polycrystal's shear modulus, and what follows from that, is only a rough guide."]}, "run_times": {"this_property": ["r²SCAN relaxation in a fixed cell for the elastic constants, 4 runs (12 atoms, 192 k-points, 5 steps): 14 to 21 s each on 16 vCPUs, summing to 69 s.", "r²SCAN relaxation in a fixed cell for the elastic constants (12 atoms, 192 k-points, 1 step): 13 s on 4 vCPUs (AMD EPYC).", "Together these used 19 vCPU-minutes."]}}